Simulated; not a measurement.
{"fragment": "Ti(HN(CH3)2)(NH)", "formula": "TiC2H8N2", "face": "TiN(100)", "about": "Part of a network of reactions for the thermal atomic layer deposition of TiN on itself. The slab was cut from the crystal at rev-vdW-DF2's lattice (a = 4.230 Å), and is 6.4 Å thick, with its lowest 50% of atoms held and N and Ti outermost. In rev-vdW-DF2 it had the lowest surface energy of 6 endings with the film's own formula, of 6 low-index faces that aren't polar, each in its smallest cell. In rev-vdW-DF2's tests of this slab with Cl, CO and an adatom, a finer k-mesh than the energies' moved an energy of adsorption by up to 0.03 eV (1.4%), a wider cell (where the site was the same) by 0.010 eV (0.5%), and more held layers by 0.12 eV (6.2%), where the percentages are of those energies' mean size. Its low work function can bring the program's warning of density in the vacuum, but 7.5 Å more vacuum moved the energies of NH₃, NH₂ and Br by under 0.001 eV (0.1% of their binding). Vibrations are taken on a rigid slab, so by the reduced mass the stretch of a bond to one of its N, other than H's, can be a quarter or more too low.", "method": "Plane-wave PAW DFT. rev-vdW-DF2 made the structures and vibrations, from starts that learned potentials proposed, and r²SCAN+rVV10, optB88-vdW and RPBE are single points on those structures. optB88-vdW is close kin to rev-vdW-DF2, so their agreement shows little, and RPBE has no dispersion, so it binds large fragments too weakly. A star marks what is adsorbed. Each fragment is alone in its cell on a clean face, where a film that grows is crowded and rough. Energies are electronic, with no zero-point energy unless they say so. The slab is Ti48N48, with its lowest 48 atoms held, in a cell of 1.07 nm² by 25 Å, with a dipole correction. Its k-mesh is 2×2 shifted for structures and 3×3 for energies, which are extrapolated from a Gaussian smearing of 0.2 eV. Each energy had a search for lower electronic states. rev-vdW-DF2's also tested for a magnet, and the other methods have spin only where it found one. Free molecules and solids were relaxed in rev-vdW-DF2 too, in cells and meshes of their own, and each method has one cutoff for them and the slab. Atoms count as bonded within 1.22 times the sum of their covalent radii plus 0.1 Å, and hollows of different stacking aren't told apart. Wavenumbers are with the slab held still, so by the reduced mass the stretch of a bond to one of its atoms is too low, by up to about half where that atom is much the lighter.", "search": "The learned potential PET-MAD relaxed 112 starts, which were made by docking it at random sites. It then tried 96 changes to the lowest. Another learned potential relaxed 144 more starts. DFT relaxed 5 of the proposed structures.", "known_errors": ["Against 9 binding energies of H, O and small molecules on Ru, Rh and Ir, derived from measurements, the mean absolute error was 0.33 eV (29% of the mean size) in rev-vdW-DF2, 0.49 (43%) in r²SCAN+rVV10, 0.33 (29%) in optB88-vdW and 0.29 (25%) in RPBE. In rev-vdW-DF2, all of them were too strong. RPBE's error is mostly that of NH₃ and two alkanes, which it binds too weakly or not at all. In rev-vdW-DF2, 7 differences between them of over 0.2 eV (0.61 on average) were 25% off, and 100% had the right sign. So rev-vdW-DF2 missed our pass mark (0.2 eV and 25%, with differences under 50% off and 85% right in sign). Trends between faces are barely tested. No measured case had a halogen, a precursor or a large ligand, or was on Mo or a compound.", "In all 26 whole reactions that were checked against tabulated enthalpies (of metal halides, carbonyls and RuO₄), all four methods put the way from the gaseous precursor to the film too far uphill, by a mean 1.6 to 1.9 eV a molecule (47% to 57% of the mean size). Their spread doesn't show this error, and how it's shared among the steps is unknown.", "A random 75 early fragments were searched again, about three times as hard and from another seed. In rev-vdW-DF2 that found a state over 0.1 eV lower (3% of a mean formation energy) in 6 of them, by at most 0.8 eV. The larger ones among them had had about 50 to 65 starts on PET-MAD, where later ones have 112."], "formation_energy_eV": {"reaction": "Ti(solid) + 2 CH4(g) + 2 NH3(g) → Ti(HN(CH3)2)(NH)* + 3 H2(g)", "rev-vdW-DF2": 1.12, "r²SCAN+rVV10": 1.25, "optB88-vdW": 0.87, "RPBE": 2.58, "range": "1.71 eV, 118% of their mean size (0.38 eV without RPBE)", "signs": "agree"}, "in_rev-vdW-DF2": {"bonded": "Ti to 1 N and 4 Ti; N to 1 Ti", "bonds_to_the_slab_Å": {"Ti1–N(s)": [1.92], "Ti1–Ti(s)": [2.83, 2.88, 3.09, 3.12], "N12–Ti(s)": [2.08]}, "own_bonds_Å": {"Ti1–N6": 2.24, "C2–N6": 1.48, "N6–C8": 1.48, "Ti1–N12": 1.82}, "bader_charge_e": 0.21, "bader_charges_e": {"Ti1": 1.25, "C2": 0.29, "N6": -1.08, "C8": 0.3, "N12": -1.35}, "work_function_eV": {"clean": 3.17, "with_it": 2.42}, "d_band_centre_of_the_bonded_atoms_when_clean_eV": 0.79, "largest_move_of_a_slab_atom_Å": 0.22, "wavenumbers_cm-1": "45 55 58 98 118 130 158 165 209 228 307 328 346 375 428 504 736 864 963 1000 1053 1098 1188 1215 1384 1413 1413 1429 1443 1454 1458 2909 2914 2984 2988 3012 3021 3186 3442", "poses_and_their_eV_above_it_on_the_structures_mesh": [["Ti to 1 N and 4 Ti; N to 1 Ti", 0.0], ["Ti to 1 N and 4 Ti; N to 1 Ti", 0.03]], "structure_Å": "Ti1 0.00 0.00 1.93; C2 -1.42 -1.47 4.22; H3 -1.84 -2.37 4.70; H4 -2.24 -0.87 3.79; H5 -0.90 -0.87 4.99; N6 -0.46 -1.82 3.14; H7 -0.99 -2.31 2.39; C8 0.63 -2.70 3.62; H9 0.23 -3.60 4.12; H10 1.24 -3.01 2.76; H11 1.26 -2.15 4.32; N12 -0.22 1.80 2.11; H13 -0.49 2.57 2.72; Ti(s) -0.24 2.11 0.05; Ti(s) -1.99 -0.45 -0.09; Ti(s) 0.63 -2.18 -0.16; Ti(s) 2.34 0.39 -0.09; N(s) 0.18 -0.05 0.03"}, "run_times": ["a search for a fragment's poses with the learned potential PET-MAD (109 atoms): 615 s on 16 vCPUs (AMD EPYC).", "relaxations with a learned potential, and not DFT (109 atoms): 30 s on one shared H100.", "rev-vdW-DF2 relaxation of a slab, 6 runs (96 to 109 atoms): 72 to 531 s each on 16 vCPUs (AMD EPYC, Intel Xeon).", "rev-vdW-DF2 single point on a slab, with a search for lower electronic states, 3 runs (96 to 109 atoms): 53 to 339 s each on 16 vCPUs (AMD EPYC, Intel Xeon).", "r²SCAN+rVV10 single point on a slab, with a search for lower electronic states, 2 runs (96 to 109 atoms): 141 to 549 s each on 16 vCPUs (AMD EPYC, Intel Xeon).", "optB88-vdW single point on a slab, with a search for lower electronic states, 2 runs (96 to 109 atoms): 53 to 56 s each on 16 vCPUs (AMD EPYC).", "RPBE single point on a slab, with a search for lower electronic states, 2 runs (96 to 109 atoms): 125 to 147 s each on 16 vCPUs (Intel Xeon).", "rev-vdW-DF2 force constants of an adsorbate by finite differences in the DFT code, 3 runs (109 atoms): 363 to 911 s each on 16 vCPUs (AMD EPYC, Intel Xeon)."]}